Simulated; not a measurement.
{"formula": "SrLaO", "space_group": "C2/m", "property": "surface energy and work function", "of": {"face": "(1 0 0)", "termination": "Sr, with Sr at 0.22 Å and 2 La at 3.76 Å beneath it as cut"}, "method": {"name": "r²SCAN+rVV10 on a slab", "program": "dft", "known_error": "In our r²SCAN tests on four faces of Fe and Ni, work functions were 0.25 to 1.0 eV too low, and Fe's mean surface energy matched measurement; other magnets' are untested."}, "notes": ["The slab was started in the crystal's magnetic order, and no other was tried at the face.", "The surface stress is rough: in our test on one face of a metal, it went from 0.8 to 1.9 N/m with the mesh and the thickness.", "The cut breaks 17.6 Sr–Sr (4.21 to 4.53 Å) bonds per nm², for the two new faces together.", "The slab is bare and stoichiometric. A learned potential (PET-OMat) chose its cut and starting positions, from which r²SCAN+rVV10 relaxed it. A reconstruction may have been missed, and no other thickness was tried.", "The remaining notes are on the crystal's structure and ground state.", "Without a U, r²SCAN+rVV10 can turn an insulating oxide or halide with moments into a metal.", "r²SCAN+rVV10 can give a metal moments that are too large, or that the real one lacks, and can choose the wrong order."], "caution": "The crystal's structure or ground state is in some doubt; see the notes after the results.", "values": {"surface_energy_J_per_m2": 0.42, "work_function_eV": 2.86, "tensile_surface_stress_averaged_over_directions_N_per_m": 0.1, "outer_atoms_move_out_from_slab_middle_A": {"Sr": -0.03}}, "structure": {"cell": {"a": 26.379, "b": 4.157, "c": 8.178, "beta": 92.16}, "sites": [["Sr", "4i", 0.0631, 0, 0.35], ["Sr", "4i", 0.4285, 0, 0.1452], ["La", "4i", 0.2051, 0, 0.1171], ["La", "4i", 0.206, 0, 0.622], ["O", "4i", 0.2515, 0, 0.8754], ["O", "4i", 0.2497, 0, 0.3747]], "relaxed_in": "r²SCAN+rVV10", "starting_structure": "a calculated one from the Alexandria database", "slab": {"atoms": 12, "thickness_A": 13.2, "surface_cell": {"a": 4.16, "b": 8.18, "gamma": 90.0}}}, "ground_state": {"method": "r²SCAN+rVV10", "program": "dft", "energy_above_hull_meV_per_atom": 55, "magnetic_order": "ferrimagnetic", "kind_of_order_is_decided_in_this_method": false}, "notes_on_the_results": {"notes": ["Another cut of this face gives 0.47 J/m², as the mean of its two sides.", "The remaining notes are on the crystal's structure and ground state.", "The magnetic order is undecided, since a rougher run with opposed spins, which are slight within the atomic spheres, ended near or below parallel spins and wasn't followed up."]}, "run_times": {"this_property": ["The learned potential PET-OMat, first guess at the structure, which DFT may not use (12 atoms): 16 s on 4 vCPUs (AMD EPYC).", "The learned potential PET-OMat, screening and relaxations of candidate slabs, 3 runs (at most 96 atoms): from 82 s (1 face) to 8.2 min (13 faces) on 16 vCPUs (AMD EPYC), summing to 13 min.", "r²SCAN+rVV10 relaxation in a fixed cell, 7 runs (spin-polarised, cell with vacuum): from 49 s (12 atoms, 45 k-points, 4 steps) to 6.8 min (24 atoms, 27 k-points, 7 steps) on 16 vCPUs (AMD EPYC), summing to 28 min.", "r²SCAN+rVV10 single point, 9 runs (spin-polarised): from 71 s (12 atoms, 91 k-points, cell with vacuum) to 8.4 min (24 atoms, 52 k-points, cell with vacuum) on 16 vCPUs (AMD EPYC), summing to 48 min.", "Together these used 24 vCPU-hours.", "These runs were for 6 cuts of its faces together."]}}